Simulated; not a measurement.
{"title": "Selective deposition: H₂ [hydrogen] on what Ru(chd)(CO)₃ [tricarbonyl(1,3-cyclohexadiene)ruthenium] leaves on wurtzite CoO(0001) with 5.7 bridging OH per nm² (a model of cobalt's native oxide)", "notation": "A star marks what is bound to the surface. chd is 1,3-cyclohexadiene and CO is carbonyl. Where an atom is called the face's, it may be the fragment's.", "series": [{"series": "Selective deposition: H₂ [hydrogen] on what Ru(chd)(CO)₃ [tricarbonyl(1,3-cyclohexadiene)ruthenium] leaves on each surface", "what_changes": "the surface"}, {"series": "Selective deposition: H₂ [hydrogen] on what each precursor leaves on wurtzite CoO(0001) with 5.7 bridging OH per nm² (a model of cobalt's native oxide)", "what_changes": "the precursor"}, {"series": "Selective deposition: each co-reactant on what Ru(chd)(CO)₃ [tricarbonyl(1,3-cyclohexadiene)ruthenium] leaves on wurtzite CoO(0001) with 5.7 bridging OH per nm² (a model of cobalt's native oxide)", "what_changes": "the co-reactant"}], "method": {"slab": "The slab was cut from the bulk crystal, with 3 bilayers, an OH across each pair of top Co, and H on half of its back's O, so that every Co is Co(II) with four bonds. The whole slab was relaxed, and its lowest bilayer then held. An anneal with a learned potential moved half of the OH to other pairs, which r²SCAN+rVV10 found lower. Its moments are opposed, in the lowest collinear order that a search found, and its lattice is kept hexagonal. It carries the product of the fastest first reaction that was found, Ru(chd)(CO)₃ → C₉H₇O₃Ru* + H*, by C–H scission, and then H₂O leaves to the gas, taking the face's OH with it. For this record DFT relaxed all but the 40 held atoms of the slab's 138 (Co₄₈RuC₉H₂₂O₅₈), in a periodic cell of 12.74 by 12.74 Å at 120° (1.40 nm²) that is 27.5 Å high.", "dft": "Plane-wave PAW DFT in our DFT code, with a cutoff of 540 eV (around which the plane waves fade out), the Γ point alone, Gaussian smearing of 0.01 eV and a dipole correction. Each gas is one molecule in a box, at the same cutoff. Structures were converged on r²SCAN+rVV10's own forces, to 0.03 eV/Å unless a doubt says otherwise, by our optimiser, in which a learned potential only chooses the next point. Each energy is then a single point with a search for lower electronic states, magnetic ones included. That search keeps the slab's magnetic order. The values in HSE06-D3(BJ), optB88-vdW and rev-vdW-DF2 are such single points on r²SCAN+rVV10's structures, and not those methods' own minima or saddles. ωB97M-V was run only where r²SCAN+rVV10 gives the slab a gap of over 1.2 eV in all the states concerned.", "search_for_poses": "The bound state is the lowest unreacted one that the searches for reactions met, so only places near the reacting sites were tried.", "search_for_reactions": "The sorts of reaction were chosen by rule, from the molecule's groups and the face's sites. Each was searched with the potential PET-MAD (PET-MAD-S 1.6, learned from r²SCAN without spin), with D3(BJ) added, from many docked starts at a few sites of each kind, by climbing from half-made bonds and by driving them. A second search with a learned potential proposed further paths. DFT followed the likeliest paths of the likeliest sorts, going by their tops and by how firmly their products are held. A product is its own path's, and a lower one may lie at another site. A saddle has a negative curvature in DFT, and was followed down on both sides. No barrier was searched for between the gas, the bound state and a path's own start. A lower path, or another reaction altogether, may exist.", "states": "All of these are r²SCAN+rVV10's, unless a key names another method. An atom's number is its place in the cell, and a bonded neighbour is any atom within about 1.3 times the sum of the covalent radii, which at a saddle can be a mere contact. Energies count from the surface before the step, with any arriving gas far away. An imaginary wavenumber is from DFT's curvature along a direction that the optimiser's model gave, so its size is a lower limit. Atoms' moments are Hirshfeld's. A slab's gap and edges are those of the whole thin slab at its k-points, surface states and underside included, so they aren't the material's own. Where a molecule has no bound empty level, its LUMO is a state of its box. The dipole is the whole cell's, and is positive where its positive end is on top. Lists of vibrations hold the other atoms still, and so can give a smaller imaginary one. Positions are those of the molecule and the atoms that hold it, with the vacuum along +z."}, "known_errors": ["This method's transition states missed our check against measurements: r²SCAN+rVV10 put 18 of 19, mostly of small molecules on silicon and metals, lower against the gas than experiments do, and was off by 0.38 eV on average (76% of their mean size, or 3.7 decades in a rate at 250 °C), and rev-vdW-DF2 by 0.30 eV (59%). A second check judged r²SCAN+rVV10's mean errors by pass marks that we fixed beforehand. Its measurements are mostly of small molecules, and its desorptions mostly of weakly bound ones, near 200 K. The 55 free-energy barriers to desorption from metals were 22% off, mostly too high, which passes, but is no better than guessing one value for all (rev-vdW-DF2 was 30% off, mostly too low, and misses). Without Au and Ag r²SCAN+rVV10's error is 32%, which would miss. The 31 on bare oxides and graphite were 18% off, which passes (rev-vdW-DF2 was 29% off, and misses). The 20 prefactors of desorption were 1.5 decades off, mostly too high, which only just passes, but is no better than guessing one value for all. The 16 free-energy barriers to a first reaction on metals were 26% off, mostly too low, which misses (rev-vdW-DF2 was 26% off, mostly too low, and misses). The 14 free-energy barriers to a layer's decomposition on metals were 51% off, mostly too high, which misses, and is no better than guessing one value for all (rev-vdW-DF2 was 50% off, and misses). The worst was four times too high, in a perfect layer that left its fragments no free site, and 3 more layers gave no value. The 10 chances that a precursor reacts at a collision were 4.2 decades off, too high in 8, which misses, and is no better than guessing one value for all (rev-vdW-DF2 was 4.0 decades off, too high in 8, and misses). About half of those references are our estimates from the dose that saturates a face, whereas the calculation is for its best site. The 12 chances that H₂ or CH₄ reacts at a collision with a metal were 1.6 decades off, too high in 12, which passes (rev-vdW-DF2 was 1.0 decades off, too high in 10, and passes). The 43 full layers' densities were 27% off, which misses. On metals the outcome was right for 42 of 43 molecules that react on heating, and 18 of 27 that leave whole, which misses. Another 5 of its slowest cases hadn't ended. No rate was checked for a precursor of Mo, Ru or Hf, on a native oxide, or for any precursor on a layer.", "In r²SCAN+rVV10, 39 bound states moved by 0.02 eV on average (1% of the binding), and by 0.2 eV at most. The tops of 34 fastest reactions moved by 0.11 eV (11% of the barrier): four were lower by 0.1 to 0.5 eV, and three were higher, the worst by 0.8 and 1.2 eV. Once a slower reaction's top fell by 0.5 eV, which made it the fastest. Both searches share their potentials and their rules for sites, so they can miss the same path.", "Four cases with cobalt's spin, three of them on its oxide, were repeated in VASP as r²SCAN+rVV10 single points. Of their 14 energies, 12 agree within 0.03 eV (by 1% of their mean size, on average). The other two are 0.4 and 1.1 eV higher in VASP (32% and 24%), which kept another spin in the first, and probably another electronic state in the second. Two repeats on the metal didn't finish.", "Outside the rates, energies are electronic ones, extrapolated to no smearing, with no zero-point, thermal or entropy terms and no spin–orbit coupling. They hold for this slab and coverage, and the slab's size wasn't varied for this case.", "The face is one ideal slab, without steps, defects or impurities other than any that its description names, and it carries one such molecule in each cell.", "These are calculated steps on ideal slabs, and no forecast of whether or where a film grows, even where the methods agree. A rule that we built on such steps called 22 of 50 published cases of selective deposition rightly (44%), where always saying “no selectivity” gets 25.", "On the cobalt oxide, rev-vdW-DF2 and optB88-vdW nearly close the slab's gap (to 0.1 and 0.2 eV, against 0.9 in r²SCAN+rVV10 and 2.6 in HSE06-D3(BJ)), so their values there deserve less trust. For two layers' loss by heat they put the products 0.4 to 1.1 eV (18 to 36%) below r²SCAN+rVV10's, where HSE06-D3(BJ) put them 0.3 eV above."], "doubts": ["A real native oxide is disordered, has the metal beneath it, and is closer to Co(OH)₂ and rock-salt CoO, whose Co has six bonds. Wurtzite stands in for those because a rock-salt slab had several orbital states within about 0.1 eV, between which repeated runs differed. No Hubbard U is applied to Co.", "The fragment is taken as given. By r²SCAN+rVV10 at 250 °C and 10 Pa it forms at 10^-3.0 s⁻¹ for each site. That first reaction has doubts of its own."], "binding": {"value": {"quantity": "adsorption energy, which is negative where it binds. With its sign turned it's the barrier to desorption, if none lies in the way of adsorption", "eV": {"r²SCAN+rVV10": -0.1, "HSE06-D3(BJ)": -0.11, "optB88-vdW": -0.11, "rev-vdW-DF2": -0.08}, "agreement": "The slab's 4 methods with dispersion agree on the sign, and span 0.03 eV, about a value near zero."}, "held_by": "no bond or hydrogen bond, going by distances", "shortest_distances_Å": {"its H to the face's Co": 2.92}, "states": {"the surface alone": {"bonded_neighbours_Å": {"Co92": "O73 1.93, O72 1.95, O76 1.96, O117 1.99", "O117": "H118 0.96, Co96 1.99, Co92 1.99"}, "bader_charges_e": {"Co92": 1.27, "O117": -1.24}, "moments_muB": {"cell": 0.0, "Co94": -2.56, "Co95": 2.56, "Co88": 2.56, "Co93": 2.56}, "gap_eV": {"r²SCAN+rVV10": 0.95, "HSE06-D3(BJ)": 2.55}, "band_edges_from_the_vacuum_eV": {"r²SCAN+rVV10": {"highest_filled": -4.52, "lowest_empty": -3.56}, "HSE06-D3(BJ)": {"highest_filled": -5.53, "lowest_empty": -2.97}}, "dipole_e_Å": -0.97}, "the free molecule": {"bonded_neighbours_Å": {"H139": "H140 0.74"}, "bader_charges_e": {"H139": 0.0}, "homo_lumo_gap_eV": {"r²SCAN+rVV10": 10.91, "HSE06-D3(BJ)": 11.49}}, "the bound molecule": {"bonded_neighbours_Å": {"Co92": "O73 1.93, O72 1.95, O76 1.96, O117 2.00", "O117": "H118 0.96, Co96 1.99, Co92 2.00", "H139": "H140 0.75"}, "bader_charges_e": {"Co92": 1.27, "O117": -1.24, "H139": 0.01, "sum over the atoms from the gas": -0.01}, "moments_muB": {"cell": 0.0, "Co95": 2.56, "Co88": 2.56, "Co93": 2.56, "Co94": -2.56}, "gap_eV": {"r²SCAN+rVV10": 0.96, "HSE06-D3(BJ)": 2.56}, "dipole_e_Å": -0.97}}, "vibrations": {"method": "r²SCAN+rVV10, harmonic, with imaginary wavenumbers written as negative", "moving_atoms": "H2", "zero_point_energy_less_the_reactants_eV": 0.04, "wavenumbers_per_cm": [4341, 248, 201, 136, 129, 64]}, "positions_Å": "O72 0.09 9.08 12.38; O73 1.63 11.69 12.04; O76 3.24 8.93 12.03; Co92 1.77 9.94 12.84; Co96 4.56 10.15 12.87; O117 3.14 10.23 14.26; H118 3.02 10.99 14.84; H139 0.97 9.28 15.57; H140 0.37 9.04 15.94"}, "reactions": [{"sort": "displacement of the fragment's CO", "equation": "Ru(CO)₃(C₆H₇)* + H₂ → Ru(CO)₂(C₆H₇)(H₂)* + CO", "reacting_bonds": {"where_the_path's_search_began": "at the grafted Ru", "bonds_to_form": ["Ru119–H140"], "bonds_to_break": ["Ru119–C137"], "pairs_that_the_search_drew_together": ["Ru119–H139"], "bonds_free_to_break_or_stay": ["H139–H140"]}, "outcome": "One saddle was found on the path.", "doubts": ["Some of these results are doubtful; see the notes after them."], "values": [{"quantity": "barrier, from the bound molecule to the highest saddle", "eV": {"r²SCAN+rVV10": 1.68, "HSE06-D3(BJ)": 1.66, "optB88-vdW": 1.57, "rev-vdW-DF2": 1.65}, "agreement": "The slab's 4 methods with dispersion span 0.11 eV, or 7% of r²SCAN+rVV10's value."}, {"quantity": "energy of the highest saddle, from the reactants apart", "eV": {"r²SCAN+rVV10": 1.59, "HSE06-D3(BJ)": 1.54, "optB88-vdW": 1.46, "rev-vdW-DF2": 1.58}, "agreement": "The slab's 4 methods with dispersion agree on the sign, and span 0.13 eV, or 8% of r²SCAN+rVV10's value."}, {"quantity": "reaction energy with all the products on the surface, from the reactants apart", "eV": {"r²SCAN+rVV10": 0.5, "HSE06-D3(BJ)": 0.89, "optB88-vdW": 0.33, "rev-vdW-DF2": 0.31}, "agreement": "The slab's 4 methods with dispersion agree on the sign, and span 0.58 eV, or 116% of r²SCAN+rVV10's value."}, {"quantity": "reaction energy with the by-product in the gas, from the reactants apart", "eV": {"r²SCAN+rVV10": 1.21, "HSE06-D3(BJ)": 1.08, "optB88-vdW": 1.24, "rev-vdW-DF2": 1.22}, "agreement": "The slab's 4 methods with dispersion agree on the sign, and span 0.16 eV, or 13% of r²SCAN+rVV10's value."}, {"quantity": "desorption energy of the by-product, which includes the surface's relaxation afterwards, with no barrier searched for", "eV": {"r²SCAN+rVV10": 0.7, "HSE06-D3(BJ)": 0.19, "optB88-vdW": 0.91, "rev-vdW-DF2": 0.91}, "agreement": "The slab's 4 methods with dispersion agree on the sign, and span 0.72 eV, or 103% of r²SCAN+rVV10's value."}], "states": [{"state": "the path's start", "is": "a minimum", "energy_eV": -0.1, "lengths_Å": {"Ru119–H140": 5.12, "Ru119–C137": 1.93, "Ru119–H139": 5.37, "H139–H140": 0.75}, "bonded_neighbours_Å": {"Ru119": "C135 1.87, C133 1.92, C137 1.93, C124 2.20, C122 2.22, C125 2.24, C123 2.24", "C137": "O138 1.15, Ru119 1.93", "H139": "H140 0.75", "H140": "H139 0.75"}, "bader_charges_e": {"Ru119": 0.84, "C137": 0.98, "H139": 0.01, "H140": -0.02, "sum over the atoms from the gas": -0.01}, "moments_muB": {"cell": 0.0, "Co95": 2.56, "Co88": 2.56, "Co93": 2.56, "Co94": -2.56}, "gap_eV": {"r²SCAN+rVV10": 0.96, "HSE06-D3(BJ)": 2.56}, "dipole_e_Å": -0.97}, {"state": "the saddle", "is": "a saddle", "energy_eV": 1.59, "lengths_Å": {"Ru119–H140": 2.9, "Ru119–C137": 3.37, "Ru119–H139": 2.9, "H139–H140": 0.75}, "angles_deg": {"C137–Ru119–H140": 63, "H139–H140–Ru119": 83}, "imaginary_wavenumber_per_cm": 120, "bonded_neighbours_Å": {"Ru119": "C135 1.83, C133 1.90, C122 2.11, C123 2.20, C124 2.21, C125 2.27", "C137": "O138 1.13", "H139": "H140 0.75", "H140": "H139 0.75"}, "bader_charges_e": {"Ru119": 0.74, "C137": 1.2, "H139": 0.0, "H140": 0.0}, "moments_muB": {"cell": 0.0, "Co94": -2.56, "Co88": 2.56, "Co93": 2.56, "Co95": 2.56}, "gap_eV": {"r²SCAN+rVV10": 0.95, "HSE06-D3(BJ)": 2.57}, "dipole_e_Å": -0.94}, {"state": "the path's end", "is": "a minimum", "energy_eV": 0.5, "lengths_Å": {"Ru119–H140": 1.79, "Ru119–C137": 5.39, "Ru119–H139": 1.79, "H139–H140": 0.85}, "bonded_neighbours_Å": {"Ru119": "H139 1.79, H140 1.79, C135 1.85, C133 1.91, C122 2.16, C124 2.20, C123 2.23, C125 2.24", "C137": "O138 1.14, Co94 1.92", "H139": "H140 0.85, Ru119 1.79", "H140": "H139 0.85, Ru119 1.79"}, "bader_charges_e": {"Ru119": 0.76, "C137": 0.98, "H139": -0.02, "H140": -0.01}, "moments_muB": {"cell": 0.0, "Co88": 2.56, "Co96": -2.55, "Co93": 2.55, "Co87": -2.55}, "gap_eV": {"r²SCAN+rVV10": 0.47, "HSE06-D3(BJ)": 2.63}, "dipole_e_Å": -0.85, "other_bonds_since_the_reactants": "Co94–C137 formed"}, {"state": "the surface after the step", "is": "a minimum", "lengths_Å": {"Ru119–H140": 1.79, "Ru119–H139": 1.79, "H139–H140": 0.85}, "bonded_neighbours_Å": {"Ru119": "H139 1.79, H140 1.79, C135 1.85, C133 1.91, C122 2.16, C124 2.20, C123 2.23, C125 2.24", "H139": "H140 0.85, Ru119 1.79", "H140": "H139 0.85, Ru119 1.79"}, "bader_charges_e": {"Ru119": 0.75, "H139": -0.02, "H140": -0.01}, "moments_muB": {"cell": 0.0, "Co95": 2.56, "Co88": 2.56, "Co94": -2.56, "Co93": 2.56}, "gap_eV": {"r²SCAN+rVV10": 0.95, "HSE06-D3(BJ)": 2.58}, "band_edges_from_the_vacuum_eV": {"r²SCAN+rVV10": {"highest_filled": -4.35, "lowest_empty": -3.39}, "HSE06-D3(BJ)": {"highest_filled": -5.39, "lowest_empty": -2.81}}, "dipole_e_Å": -0.84}, {"state": "the leaving gas", "is": "a molecule of CO", "bonded_neighbours_Å": {"C137": "O138 1.13"}, "bader_charges_e": {"C137": 1.21}, "homo_lumo_gap_eV": {"r²SCAN+rVV10": 7.82, "HSE06-D3(BJ)": 9.19}}], "vibrations_at_its_top": {"method": "r²SCAN+rVV10, harmonic, with imaginary wavenumbers written as negative", "moving_atoms": "CH2O", "zero_point_energy_less_the_reactants_eV": -0.01, "wavenumbers_per_cm": [4350, 2149, 310, 243, 179, 146, 123, 94, 79, 58, 39, -127]}, "positions_Å": {"the saddle": "Ru119 0.99 4.12 16.61; C122 2.73 3.41 15.65; C123 2.30 4.59 14.91; C124 2.28 5.72 15.80; C125 2.67 5.54 17.15; C133 0.95 3.30 18.32; C135 0.04 2.89 15.63; C137 -2.34 4.63 16.53; O138 -3.07 4.10 15.85; H139 -0.41 6.63 17.02; H140 0.01 6.65 17.64", "the surface after the step": "Ru119 1.05 3.97 16.70; H139 -0.32 5.10 16.96; H140 -0.21 4.73 17.72"}, "notes_on_the_results": {"doubts": ["At the saddle none of the step's own bonds is clearly forming or breaking: each is either well beyond a bond's length or little changed by the unstable mode, in which C137 moves most. So it's either a very loose saddle or that of another motion on the way, such as a group's turning. Values that rest on it are this path's, and a better path may lie lower."]}}], "rates": {"about": "Rates are by transition-state theory, from each named method's energies on r²SCAN+rVV10's structures, with a value for each temperature. The spread is the range of the methods' logarithms. rev-vdW-DF2 and optB88-vdW are close kin, so their agreement shows little. Gases are ideal, with their translation, rigid rotation, symmetry number and spin. Calculated vibrations are r²SCAN+rVV10's harmonic ones, of the whole molecule and of the surface's light atoms that it engages. A small imaginary one counts as real, and any under 50 cm⁻¹ is raised to that. Every site is taken to cover 0.2 nm², to match the calculated one, to ignore its neighbours and to trap each molecule that strikes it while it's empty. Desorption follows from that by detailed balance. “At once” marks a constant over kT/h, about 10¹³ s⁻¹, where this theory fails and no spread is given. A reaction's rate is how fast an unreacted site is converted for good, if that were its only reaction. A product can fall back until its by-product leaves, or until a further step uses it up, which is assumed to take a second. Only the time that a site spends unreacted is counted, so a rate can exceed that step's. The rate includes the wait for a molecule, so it can't exceed the collisions, and methods that all reach that limit may still differ on the barrier. Tunnelling, other conformers and a weakly bound molecule's free gliding are left out, so the spread isn't the whole error. These are single steps on an ideal face, and not rates of growth.", "celsius": [150, 250, 350, 450], "gas_pressure_Pa": 10, "log10_collisions_with_a_site_per_second": [5.3, 5.2, 5.2, 5.1], "the_whole_molecule": {"vibrations": "calculated", "entropy_of_adsorption_J_per_mol_K_at_250_C_and_1_bar": -65, "desorption": {"log10_prefactor_per_second_at_250_C": 12.4, "arrhenius_activation_energy_eV_at_250_C": {"r²SCAN+rVV10": 0.01, "optB88-vdW": 0.02, "HSE06-D3(BJ)": 0.02}, "log10_rate_constant_per_second": {"r²SCAN+rVV10": [12.3, 12.3, 12.3, 12.3], "rev-vdW-DF2": [12.5, 12.5, 12.5, 12.5], "optB88-vdW": [12.2, 12.2, 12.2, 12.2], "HSE06-D3(BJ)": [12.1, 12.2, 12.2, 12.2], "spread": [0.4, 0.3, 0.3, 0.3]}}, "log10_share_of_sites_taken_if_it_did_not_react": {"r²SCAN+rVV10": [-7.0, -7.1, -7.2, -7.2], "rev-vdW-DF2": [-7.3, -7.3, -7.3, -7.3], "optB88-vdW": [-6.9, -7.0, -7.1, -7.1], "HSE06-D3(BJ)": [-6.8, -7.0, -7.0, -7.1], "spread": [0.5, 0.3, 0.3, 0.2]}}, "reactions": [{"equation": "Ru(CO)₃(C₆H₇)* + H₂ → Ru(CO)₂(C₆H₇)(H₂)* + CO", "vibrations": "calculated", "over_its_transition_state_from_the_bound_molecule": {"log10_prefactor_per_second_at_250_C": 14.0, "arrhenius_activation_energy_eV_at_250_C": {"r²SCAN+rVV10": 1.67, "rev-vdW-DF2": 1.65, "optB88-vdW": 1.56, "HSE06-D3(BJ)": 1.65}, "log10_rate_constant_per_second": {"r²SCAN+rVV10": [-5.9, -2.1, 0.5, 2.4], "rev-vdW-DF2": [-5.6, -1.8, 0.7, 2.6], "optB88-vdW": [-4.5, -1.0, 1.4, 3.2], "HSE06-D3(BJ)": [-5.6, -1.9, 0.7, 2.5], "spread": [1.4, 1.1, 0.9, 0.8]}}, "log10_reverse_rate_constant_per_second": {"r²SCAN+rVV10": [3.7, 6.1, 7.8, 9.0], "rev-vdW-DF2": [1.4, 4.3, 6.3, 7.7], "optB88-vdW": [3.1, 5.7, 7.4, 8.7], "HSE06-D3(BJ)": [8.8, 10.3, 11.3, 12.0], "spread": [7.4, 6.0, 5.0, 4.3]}, "desorption_of_its_by_product": {"log10_prefactor_per_second_at_250_C": 15.6, "arrhenius_activation_energy_eV_at_250_C": {"r²SCAN+rVV10": 0.61, "rev-vdW-DF2": 0.82, "optB88-vdW": 0.82}, "log10_rate_constant_per_second": {"r²SCAN+rVV10": [8.3, 9.7, 10.7, 11.3], "rev-vdW-DF2": [5.8, 7.7, 9.0, 9.9], "optB88-vdW": [5.8, 7.7, 9.0, 9.9], "HSE06-D3(BJ)": ["at once", "at once", "at once", "at once"]}}, "log10_chance_that_a_colliding_molecule_reacts_before_it_leaves": {"r²SCAN+rVV10": [-18.2, -14.4, -11.8, -10.0], "rev-vdW-DF2": [-18.1, -14.4, -11.8, -9.9], "optB88-vdW": [-16.7, -13.2, -10.8, -9.1], "HSE06-D3(BJ)": [-17.7, -14.0, -11.5, -9.7], "spread": [1.5, 1.2, 1.0, 0.9]}, "log10_rate_per_site_per_second": {"r²SCAN+rVV10": [-12.9, -9.2, -6.7, -4.8], "rev-vdW-DF2": [-12.9, -9.2, -6.6, -4.8], "optB88-vdW": [-11.4, -8.0, -5.7, -4.0], "HSE06-D3(BJ)": [-12.5, -8.8, -6.3, -4.5], "spread": [1.5, 1.2, 1.0, 0.8]}}]}, "run_times": ["r²SCAN+rVV10 relaxation in our DFT code, with the learned potential PET-MAD, given Zn for Co, choosing the steps, 7 runs (138 to 140 atoms): 385 to 680 s each on 16 vCPUs (AMD EPYC, Intel Xeon).", "r²SCAN+rVV10 single point in our DFT code, with a search for lower electronic states, 10 runs (138 to 140 atoms): 213 to 538 s each on 16 vCPUs (AMD EPYC, Intel Xeon).", "r²SCAN+rVV10 relaxation of a molecule in our DFT code, with the learned potential PET-MAD choosing the steps, 2 runs (2 atoms): 13 to 26 s each on 8 vCPUs (AMD EPYC, Intel Xeon).", "r²SCAN+rVV10 single point of a molecule in our DFT code, with a search for lower electronic states, 2 runs (2 atoms): 18 to 33 s each on 8 vCPUs (AMD EPYC, Intel Xeon).", "search for the step's paths with the learned potential PET-MAD and D3(BJ) (140 atoms): 5,215 s on 16 vCPUs (AMD EPYC 9755).", "first guesses at the step's saddles with the learned potential PET-MAD and D3(BJ) (140 atoms): 680 s on 16 vCPUs (AMD EPYC 9755).", "searches for saddles and their ends with a learned potential, and not DFT, 3 runs (140 atoms): 75 to 375 s each on one shared H100.", "turning groups about their bonds, with no energies: 2 s on 4 vCPUs (AMD EPYC).", "checks of the proposed structures with the learned potential PET-MAD and D3(BJ) (140 atoms): 224 s on 8 vCPUs (AMD EPYC 9755).", "r²SCAN+rVV10 search for saddles and their ends in our DFT code, with the learned potential PET-MAD, given Zn for Co, choosing the steps, 3 runs (140 atoms): 2,303 to 3,423 s each on 16 vCPUs (AMD EPYC).", "anneals by molecular dynamics, and relaxations with a learned potential, and not DFT (138 atoms): 35 s on one shared H100.", "rev-vdW-DF2 single point of a molecule in our DFT code, with a search for lower electronic states, 2 runs (2 atoms): 10 s each on 8 vCPUs (AMD EPYC).", "optB88-vdW single point of a molecule in our DFT code, with a search for lower electronic states, 2 runs (2 atoms): 10 to 12 s each on 8 vCPUs (AMD EPYC).", "HSE06-D3(BJ) single point of a molecule in our DFT code, with a search for lower electronic states, 2 runs (2 atoms): 9 to 10 s each on 8 vCPUs (AMD EPYC).", "rev-vdW-DF2 single point in our DFT code, with a search for lower electronic states (138 atoms): 183 s on 16 vCPUs (Intel Xeon).", "optB88-vdW single point in our DFT code, with a search for lower electronic states (138 atoms): 191 s on 16 vCPUs (Intel Xeon).", "HSE06-D3(BJ) single point in our DFT code, with a search for lower electronic states (138 atoms): 3,491 s on 16 vCPUs (Intel Xeon).", "rev-vdW-DF2 single points on 4 structures in our DFT code, with a search for lower electronic states (140 atoms): 781 s on 16 vCPUs (Intel Xeon).", "optB88-vdW single points on 4 structures in our DFT code, with a search for lower electronic states (140 atoms): 698 s on 16 vCPUs (Intel Xeon).", "HSE06-D3(BJ) single points on 4 structures in our DFT code, with a search for lower electronic states (140 atoms): 10,061 s on 16 vCPUs (Intel Xeon).", "r²SCAN+rVV10 force constants by finite differences in our DFT code, 5 runs (138 to 140 atoms): 861 to 1,809 s each on 16 vCPUs (Intel Xeon).", "r²SCAN+rVV10 force constants by finite differences in our DFT code, 2 runs (2 atoms): 25 to 47 s each on 8 vCPUs (AMD EPYC, Intel Xeon)."]}